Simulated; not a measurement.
{"formula": "NbNi", "space_group": "R-3m", "property": "relaxed structure and formation energy", "method": {"name": "r²SCAN", "program": "dft", "known_error": "On magnetic metals in our tests, it missed measured formation enthalpies by 0.08 eV per atom and volumes by 2% on average. Its competing phases and elements may have used any of our builds. Put on one zero, their energies agreed within 0.13 meV per atom in nine of ten, but about one magnetic run in fifty ended in another state."}, "notes": ["A learned potential took the relaxation's first steps, and DFT finished it. No distortion of lower symmetry was looked for, except any that an order of spins or orbitals brings, so the crystal may be unstable against one.", "The hull is built from a list of measured and predicted phases of these elements, in the same method. Most of those were relaxed by a learned potential and then loosely by DFT, which in a few left the potential's cell as it was.", "In our tests the cohesive energies of 22 transition metals missed by 0.4 eV per atom on average, and a compound carries its elements' errors in proportion.", "The states at the Fermi level are averaged over about 0.1 eV.", "A label such as Nb1 counts that element's sites, in the structure's order.", "The formation energy is relative to bcc Nb and ferromagnetic fcc Ni.", "The relaxed crystal is itself among the listed phases, one from the Materials Project.", "r²SCAN can give a metal moments that are too large, or that the real one lacks, and can choose the wrong order."], "caution": "Some of these results are doubtful; see the notes after them.", "values": {"formation_energy_eV_per_atom": -0.208, "energy_above_hull_meV_per_atom": 11, "cohesive_energy_eV_per_atom": 5.75, "band_gap_eV": 0.0, "states_at_fermi_level_per_eV_per_atom": 0.88, "unenhanced_sommerfeld_coefficient_mJ_per_K2_per_mol_of_atoms": 2.07, "density_g_per_cm3": 8.98, "volume_Å3_per_atom": 14.02, "magnetic_order": "ferromagnetic", "kind_of_order_is_decided_in_this_method": false, "net_moment_μB_per_formula_unit": 0.26, "dimensions_of_bonding": 3, "is_polar": false, "nearest_neighbours_Å": {"Ni–Ni": 2.4, "Nb–Ni": 2.55, "Nb–Nb": 2.61}, "neighbours": {"Nb1": "6 Ni at 2.55 Å and 6 Nb at 2.84 Å [icosahedron]", "Nb2 and Nb7": "6 Ni at 2.74 to 2.78 Å and 9 Nb at 2.82 to 3.12 Å", "Nb3": "12 Ni (3 at 2.70, 3 at 2.83 and 6 at 2.96 Å) and 4 Nb (1 at 2.76 and 3 at 2.88 Å)", "Nb4 and Nb5": "8 Nb at 2.61 to 3.12 Å and 6 Ni at 2.66 to 2.67 Å", "Nb6": "9 Ni (3 at 2.82 and 6 at 3.02 Å) and 7 Nb (1 at 2.83, 3 at 2.84 and 3 at 2.90 Å)", "Ni1": "6 Ni at 2.43 Å and 6 Nb at 2.83 Å [icosahedron]", "Ni2": "4 Ni (2 at 2.40 and 2 at 2.48 Å) and 8 Nb at 2.55 to 3.02 Å [icosahedron]", "Ni3": "5 Ni (3 at 2.43 and 2 at 2.44 Å) and 7 Nb at 2.67 to 2.96 Å [icosahedron]"}, "lowest_mixture_of_other_formulas": [{"formula": "Nb7Ni6", "space_group": "R-3m", "share_of_atoms": 0.867, "formation_energy_eV_per_atom": -0.21, "structure_is_from": "the Materials Project"}, {"formula": "NbNi3", "space_group": "Pmmn", "share_of_atoms": 0.133, "formation_energy_eV_per_atom": -0.281, "structure_is_from": "the Materials Project"}], "energy_above_that_mixture_meV_per_atom": 11}, "measured": ["Measured on NbNi (phase not stated): formation enthalpy -45.2 kJ/mol."], "structure": {"cell": {"a": 4.876, "c": 53.11}, "sites": [["Nb", "3a", 0, 0, 0], ["Nb", "6c", 0, 0, 0.0842], ["Nb", "6c", 0, 0, 0.1725], ["Nb", "6c", 0, 0, 0.2246], ["Nb", "6c", 0, 0, 0.2737], ["Nb", "6c", 0, 0, 0.327], ["Nb", "6c", 0, 0, 0.4182], ["Ni", "3b", 0, 0, 0.5], ["Ni", "18h", 0.1641, 0.8359, 0.6269], ["Ni", "18h", 0.1669, 0.8331, 0.1293]], "relaxed_in": "r²SCAN", "before_relaxation": {"source": "a calculated one from the Materials Project", "space_group": "R-3m", "cell": {"a": 4.903, "c": 53.336}, "sites": [["Nb", "3a", 0, 0, 0], ["Nb", "6c", 0, 0, 0.0845], ["Nb", "6c", 0, 0, 0.173], ["Nb", "6c", 0, 0, 0.2248], ["Nb", "6c", 0, 0, 0.2737], ["Nb", "6c", 0, 0, 0.3266], ["Nb", "6c", 0, 0, 0.418], ["Ni", "3b", 0, 0, 0.5], ["Ni", "18h", 0.1647, 0.8353, 0.6269], ["Ni", "18h", 0.1665, 0.8335, 0.1293]]}}, "notes_on_the_results": {"notes": ["Another state ties with parallel spins, which are shown by convention.", "Learned potentials relaxed some other structures of this formula and put them higher, and DFT didn't calculate them. The nearest is in space group Pmma, and is estimated to lie about 75 meV per atom higher.", "The magnetic order is undecided, since the lowest states are too close to rank with confidence."]}, "run_times": {"relaxation_and_ground_state": ["The learned potential PET-OMat, first guess at the structure, which DFT may not use (26 atoms): 8 s on 4 vCPUs (Intel Xeon).", "r²SCAN single point, 13 runs (spin-polarised): from 12 s (26 atoms, 25 k-points) to 1.9 min (52 atoms, 169 k-points) on 16 vCPUs (AMD EPYC), summing to 12 min.", "r²SCAN single point, 6 runs (26 atoms, light settings): from 53 s (128 k-points, spin-polarised) to 4.3 min (98 k-points, spin-polarised) on 4 vCPUs, summing to 11 min.", "r²SCAN single point, 3 runs (spin-polarised): from 4 s (52 atoms, 49 k-points, light settings) to 4 s (26 atoms, 256 k-points) on one H100 GPU, summing to 12 s.", "r²SCAN relaxation (26 atoms, 128 k-points, spin-polarised, 6 steps): 76 s on 16 vCPUs (AMD EPYC).", "r²SCAN single point, 27 runs (spin-polarised, light settings): from 32 s to 28 min (both of those: 26 atoms, 98 k-points) on 16 vCPUs, summing to 2.4 h.", "r²SCAN single point, 5 runs (26 atoms, 98 k-points, spin-polarised, light settings): 5.5 to 42 min each on 4 vCPUs (Intel Xeon), summing to 90 min.", "r²SCAN single point, 6 runs (spin-polarised, light settings): from 11 s (52 atoms, 49 k-points) to 2.6 min (52 atoms, 64 k-points) on one H100 GPU, summing to 5.0 min.", "r²SCAN single point (26 atoms, 98 k-points, spin-polarised, light settings): 4.5 min on 32 vCPUs (AMD EPYC).", "r²SCAN single point with band energies (26 atoms, 338 k-points, bands at 88 k-points, spin-polarised): 91 s on 16 vCPUs (AMD EPYC).", "Together these used 51 vCPU-hours and 5.2 min of an H100."]}}